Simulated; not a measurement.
{"formula": "Rb2TiOs3O12", "space_group": "C2", "property": "relaxed structure and formation energy", "method": {"name": "r²SCAN", "program": "dft", "known_error": "On oxides and halides in our tests, it missed measured formation enthalpies by 0.07 eV per atom and volumes by 1% on average. Its competing phases and elements may have used any of our builds. Put on one zero, their energies agreed within 0.13 meV per atom in nine of ten, but about one magnetic run in fifty ended in another state."}, "notes": ["A learned potential took the relaxation's first steps, and DFT finished it. No distortion of lower symmetry was looked for, except any that an order of spins or orbitals brings, so the crystal may be unstable against one.", "The values with spin–orbit coupling rest on a further run, with no atom moved and the spins started along c. All the others leave it out.", "The hull is built from a list of measured and predicted phases of these elements, in the same method. Most of those were relaxed by a learned potential and then loosely by DFT, which in a few left the potential's cell as it was.", "In our tests the cohesive energies of 22 transition metals missed by 0.4 eV per atom on average, and a compound carries its elements' errors in proportion.", "A label such as Rb1 counts that element's sites, in the structure's order.", "The formation energy is relative to bcc Rb, ω-Ti (lower in r²SCAN than its usual form), hcp Os and O₂ molecules.", "Our list of phases has no other structure of this formula, so none was compared.", "With spin–orbit coupling a gap in r²SCAN is usually too narrow, so it needn't be nearer the real one than the gap without.", "The magnetic orders were compared without spin–orbit coupling, which is strong on Os, and can change which is lowest.", "r²SCAN can choose the wrong magnetic order, or give one to a crystal that really has none."], "caution": "Some of these results are doubtful; see the notes after them.", "structure": {"cell": {"a": 12.402, "b": 7.166, "c": 12.416, "beta": 109.02}, "sites": [["Rb", "4c", 0.1857, 0, 0.062], ["Rb", "4c", 0.1875, 0.5151, 0.5677], ["Ti", "4c", 0.2446, 0.9948, 0.7385], ["Os", "2a", 0, 0.4969, 0], ["Os", "2b", 0, 0.0028, 0.5], ["Os", "4c", 0.0003, 0.7537, 0.2497], ["Os", "4c", 0.0047, 0.253, 0.7514], ["O", "4c", 0.0222, 0.8023, 0.405], ["O", "4c", 0.0243, 0.1877, 0.4039], ["O", "4c", 0.0314, 0.0054, 0.2173], ["O", "4c", 0.0311, 0.4996, 0.7161], ["O", "4c", 0.0317, 0.3005, 0.9134], ["O", "4c", 0.0352, 0.6883, 0.9049], ["O", "4c", 0.1456, 0.5157, 0.0892], ["O", "4c", 0.1501, 0.3121, 0.276], ["O", "4c", 0.1528, 0.698, 0.2764], ["O", "4c", 0.1573, 0.1921, 0.7893], ["O", "4c", 0.1578, 0.8157, 0.7857], ["O", "4c", 0.1616, 0, 0.5866]], "relaxed_in": "r²SCAN", "before_relaxation": {"source": "a calculated one from the Alexandria database", "space_group": "R-3m", "cell": {"a": 7.253, "c": 17.763}, "sites": [["Rb", "6c", 0, 0, 0.3758], ["Ti", "3a", 0, 0, 0], ["Os", "9d", 0.5, 0, 0.5], ["O", "18h", 0.1275, 0.8725, 0.9363], ["O", "18h", 0.1278, 0.8722, 0.186]]}}, "values": {"formation_energy_eV_per_atom": -1.661, "energy_above_hull_meV_per_atom": 29, "cohesive_energy_eV_per_atom": 5.25, "band_gap_eV": 0.11, "gap_is_direct": false, "least_direct_gap_eV": 0.12, "density_g_per_cm3": 6.25, "volume_Å3_per_atom": 14.49, "magnetic_order": "ferrimagnetic", "kind_of_order_is_decided_in_this_method": true, "net_moment_μB_per_formula_unit": 1.0, "formation_energy_with_spin_orbit_eV_per_atom": -1.666, "band_gap_with_spin_orbit_eV": 0.0, "dimensions_of_bonding": 3, "is_polar": true, "nearest_neighbours_Å": {"Os–O": 1.79, "Ti–O": 1.83, "Rb–O": 3.07}, "neighbours": {"Rb1": "18 O at 3.07 to 3.76 Å", "Rb2": "15 O at 3.08 to 3.72 Å [3 more O at 3.74 to 3.82 Å]", "Ti": "6 O at 1.83 to 2.13 Å [TiO₆ octahedron, uneven bonds, angles 80 to 99°]", "Os1, Os3 and Os4": "6 O at 1.79 to 1.96 Å [OsO₆ octahedron, angles 84 to 95°]", "Os2": "6 O (2 at 1.87 and 4 at 1.94 Å) [OsO₆ octahedron, angles 84 to 93°]", "O1": "2 Os at 1.89 and 1.94 Å (139° apart) and 2 Rb at 3.13 and 3.42 Å", "O2, O3 and O4": "2 Os at 1.87 to 1.94 Å (139 to 144° apart) and 1 Rb at 3.08 to 3.32 Å", "O5": "2 Os at 1.89 and 1.96 Å (136° apart) and 2 Rb at 3.07 and 3.54 Å", "O6": "2 Os at 1.88 and 1.95 Å (140° apart) and 3 Rb (1 at 3.15, 1 at 3.61 and 1 at 3.66 Å)", "O7 and O9": "1 Os at 1.79 to 1.85 Å, 1 Ti at 1.98 to 2.13 Å (Os–O–Ti 142 to 143°) and 2 Rb at 3.22 to 3.56 Å", "O8, O10 and O12": "1 Os at 1.85 to 1.94 Å, 1 Ti at 1.83 to 2.00 Å (Os–O–Ti 134 to 146°) and 2 Rb (1 at 3.09 to 3.13 and 1 at 3.50 to 3.61 Å)", "O11": "1 Ti at 1.89 Å, 1 Os at 1.92 Å (Ti–O–Os 137°) and 3 Rb (1 at 3.17, 1 at 3.57 and 1 at 3.59 Å)"}, "shortest_distances_of_other_pairs_Å": {"Ti–Os": 3.48, "Os–Os": 3.56, "Rb–Ti": 3.98}, "lowest_mixture_of_other_formulas": [{"formula": "RbOs3O9", "space_group": "P6/mmm", "share_of_atoms": 0.361, "formation_energy_eV_per_atom": -1.272, "structure_is_by_analogy": true}, {"formula": "RbOsO4", "space_group": "I4_1/a", "share_of_atoms": 0.278, "formation_energy_eV_per_atom": -1.397, "structure_is_by_analogy": true}, {"formula": "Rb2Ti6O13", "space_group": "C2/m", "share_of_atoms": 0.194, "formation_energy_eV_per_atom": -3.185, "structure_is_from": "the Materials Project"}, {"formula": "RbOs2O6", "space_group": "Fd-3m", "share_of_atoms": 0.167, "formation_energy_eV_per_atom": -1.338, "structure_is_from": "the Materials Project"}], "energy_above_that_mixture_meV_per_atom": 29}, "notes_on_the_results": {"notes": ["The crystal's relaxation began in space group R-3m with 18 atoms in the primitive cell, and didn't keep that symmetry.", "Through its 6 O, Ti shares corners with 6 Os. Through its 6 O, each Os shares corners with 2 Ti and 4 Os (Os–O–Os 136 to 144°). That count leaves out Rb.", "Against the structure on which the magnetic orders were first compared, the lowest one's relaxation shifts atoms by up to 0.15 Å.", "The band gap is indirect, from a point near k = (0.04, 0.13, 0.46) to a point near k = (0.25, 0, −0.5). At their nearest, the two edges' k-points lie 0.16 Å⁻¹ apart. Both edges of the gap belong to the majority spin. The least direct gap within one spin lies at a point near k = (0, 0.08, 0.5). Here k is in the reciprocal axes of the conventional cell.", "With spin–orbit coupling it has no gap, as the valence and conduction bands, of both spins together, touch.", "Without a U, the gap in r²SCAN of a compound with moments on an open d shell can be several times too narrow."]}, "run_times": {"relaxation_and_ground_state": ["The learned potential PET-MAD, first guess at the structure, which DFT may not use (18 atoms): 12 s on 4 vCPUs (AMD EPYC).", "r²SCAN single point, 5 runs (18 atoms): from 16 s (5×5×5 k-mesh, light settings) to 42 s (5×5×5 k-mesh, spin-polarised, light settings) on 4 vCPUs (Intel Xeon), summing to 2.4 min.", "r²SCAN single point, 11 runs (spin-polarised): from 12 s (18 atoms, 7×7×7 k-mesh) to 73 s (36 atoms, 81 k-points) on 16 vCPUs, summing to 7.2 min.", "r²SCAN relaxation, 3 runs (spin-polarised): from 15 s (18 atoms, 196 k-points, 6 steps) to 5.3 min (36 atoms, 81 k-points, 15 steps) on 16 vCPUs (Intel Xeon), summing to 8.0 min.", "r²SCAN single point with band energies, 4 runs (36 atoms, spin-polarised): from 64 s (24 k-points, bands at 18 k-points) to 2.4 min (81 k-points, bands at 81 k-points) on 16 vCPUs (Intel Xeon), summing to 7.0 min.", "r²SCAN+SOC single point with band energies (36 atoms, 24 k-points, bands at 18 k-points): 2.8 min on 16 vCPUs (Intel Xeon).", "Together these used 6.8 vCPU-hours."]}}